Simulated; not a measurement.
{"material": "amorphous AlYO₃ on GaN", "family": "amorphous insulators on GaN and silicon carbide", "design": {"channel": "GaN", "host": "Y", "guest": "Al", "share": 0.5, "nitrogen": 0}, "what": "one cell of amorphous AlYO₃", "formula": "Al22Y22O66", "method": "Quenched from the melt with the learned potential PET-MAD, which also gave the vibrations, and relaxed with its cell in r²SCAN (our DFT code). The gap with vibrations is from one snapshot, so its difference from the gap at rest is noisy. A gap is at Γ. It passes over one filled level for every 20 anions, and up to as many empty ones that are spread over fewer than ten atoms. The optical permittivity is from r²SCAN in VASP.", "check_against_measurements": {"summary": "Barriers for holes were compared with 18 photoemission values from three groups, mostly of simple oxides on GaN. A change of insulator within one group's values was 0.63 eV off, against 1.03 eV for predicting no change, but among the metal oxides alone it was hardly better than predicting no change. Barriers for electrons failed the same check (1.6 eV off, no better than no change), and oxynitrides, the interface's own dipole and the other properties are unchecked.", "properties": {"barrier for holes": {"bar": "missed, with an error in a change of 0.63 eV, where 0.5 was allowed and predicting no change gives 1.03", "least_change_taken_as_resolved": "0.65 eV"}}, "failed": {"barrier for electrons": "an error in a change of 1.63 eV, against a bar of 0.50 and 1.60 for predicting no change"}}, "known_limit": "Against 12 measured cases on GaN and SiC, ten of this method's conduction edges were within about 0.8 eV, as often high as low. MgO's was about 3 eV too low, and that of an oxide of Al and Ti 1.5 eV too high. So a change in the barrier for electrons between insulators was no better than predicting none.", "caveats": ["By our own rule, a cell is partly crystallised if its cations' strongest Bragg peak is over half a perfect crystal's. Glassy ones have 0.15 to 0.4 of it, and some lie between.", "The hybrid's gaps of these glasses can miss those of real films by about 2 eV either way. Silica's is 9.9 eV against a measured 8.9 (Afanas'ev and Stesmans, 2000), and MgO's barriers on GaN are 2.3 eV for holes and 0.1 for electrons, against a measured 1.2 and 2.8 (Supardan and colleagues, 2019)."], "quench_ps": 14.1, "partly_crystallised": false, "density_g_cm3": 4.022, "optical_permittivity_zz": 3.217, "gap_ev": {"r2scan": 4.417, "hse06": 5.413, "dielectric_dependent_pbe0": 6.716, "dielectric_dependent_pbe0_with_vibrations": 6.515}, "cations": {"Al": {"anions_around": 4.182, "median_bond_angstrom": 1.78}, "Y": {"anions_around": 6.364, "median_bond_angstrom": 2.305}}, "largest_force_left_ev_angstrom": 0.032, "structure_from_learned_potential": {"lattice_angstrom": [[11.417, 0.0, 0.0], [0.0, 11.417, 0.0], [0.0, 0.0, 11.417]], "sites_fractional": [["O", 0.3454, 0.8821, 0.8226], ["Y", 0.2879, 0.0202, 0.9708], ["O", 0.2236, 0.4323, 0.3999], ["O", 0.6003, 0.8979, 0.4779], ["O", 0.153, 0.1576, 0.9567], ["Y", 0.6869, 0.2766, 0.7347], ["Y", 0.9252, 0.1878, 0.485], ["Y", 0.9817, 0.6863, 0.3151], ["Al", 0.2322, 0.2343, 0.7294], ["O", 0.8887, 0.6413, 0.713], ["Al", 0.5256, 0.2753, 0.9631], ["O", 0.8679, 0.3401, 0.1439], ["O", 0.0098, 0.3678, 0.4883], ["O", 0.704, 0.7232, 0.881], ["O", 0.6498, 0.8104, 0.2133], ["O", 0.871, 0.5325, 0.3502], ["Al", 0.3928, 0.5563, 0.9745], ["O", 0.4993, 0.3292, 0.8081], ["Y", 0.418, 0.8216, 0.4985], ["O", 0.5777, 0.5608, 0.7717], ["Al", 0.2048, 0.5118, 0.7781], ["Al", 0.5179, 0.42, 0.1783], ["Al", 0.0056, 0.1342, 0.9727], ["O", 0.4796, 0.4713, 0.5875], ["O", 0.4526, 0.1808, 0.4011], ["O", 0.3874, 0.3646, 0.2431], ["O", 0.7322, 0.6102, 0.1096], ["Al", 0.6823, 0.9626, 0.2071], ["O", 0.1065, 0.8503, 0.3506], ["O", 0.7194, 0.4401, 0.6291], ["Y", 0.9654, 0.9605, 0.2653], ["Al", 0.9935, 0.0652, 0.7102], ["O", 0.0845, 0.1913, 0.7076], ["O", 0.8716, 0.8192, 0.4006], ["O", 0.9606, 0.7851, 0.1463], ["Y", 0.6694, 0.5405, 0.945], ["O", 0.7029, 0.6361, 0.4999], ["Al", 0.5944, 0.0023, 0.963], ["O", 0.1926, 0.5212, 0.6226], ["O", 0.7168, 0.3516, 0.9256], ["Al", 0.8558, 0.3696, 0.9936], ["O", 0.3818, 0.8695, 0.3171], ["O", 0.2476, 0.7624, 0.6194], ["O", 0.5868, 0.143, 0.8995], ["Y", 0.4635, 0.7875, 0.1546], ["Al", 0.1891, 0.6511, 0.5342], ["Al", 0.962, 0.5535, 0.8167], ["Al", 0.0369, 0.8976, 0.8717], ["O", 0.7965, 0.0308, 0.2819], ["O", 0.5465, 0.7228, 0.6193], ["O", 0.2046, 0.3622, 0.8165], ["Y", 0.4217, 0.1556, 0.2061], ["O", 0.3588, 0.9636, 0.6025], ["Al", 0.2554, 0.8945, 0.6989], ["Y", 0.283, 0.5385, 0.2486], ["O", 0.0373, 0.6549, 0.5051], ["O", 0.4979, 0.4486, 0.015], ["O", 0.573, 0.2742, 0.118], ["Y", 0.1185, 0.6909, 0.0457], ["O", 0.9976, 0.083, 0.1147], ["O", 0.3529, 0.5444, 0.8188], ["O", 0.5862, 0.9276, 0.8276], ["O", 0.2722, 0.6783, 0.4042], ["Y", 0.8785, 0.5149, 0.5516], ["Al", 0.8127, 0.7574, 0.7807], ["O", 0.2611, 0.7354, 0.1688], ["O", 0.9557, 0.0207, 0.5692], ["O", 0.2621, 0.2949, 0.5888], ["O", 0.3843, 0.2166, 0.0127], ["O", 0.4819, 0.5853, 0.2222], ["Y", 0.6841, 0.596, 0.2912], ["O", 0.0353, 0.1457, 0.3324], ["Al", 0.6124, 0.5594, 0.6122], ["Y", 0.7249, 0.2417, 0.231], ["O", 0.5859, 0.0723, 0.2481], ["O", 0.1291, 0.3034, 0.1667], ["Y", 0.5048, 0.7616, 0.8121], ["O", 0.6338, 0.4148, 0.2836], ["O", 0.2624, 0.5243, 0.0448], ["O", 0.9606, 0.0348, 0.8618], ["Y", 0.2327, 0.3223, 0.0089], ["Y", 0.4769, 0.0574, 0.732], ["O", 0.9522, 0.2726, 0.9192], ["O", 0.8694, 0.2017, 0.6957], ["Al", 0.4626, 0.4603, 0.7431], ["O", 0.0984, 0.9263, 0.7269], ["Y", 0.6142, 0.0893, 0.4471], ["O", 0.4707, 0.6855, 0.9848], ["O", 0.7569, 0.2224, 0.4191], ["O", 0.1045, 0.5978, 0.8578], ["O", 0.9212, 0.7991, 0.8838], ["O", 0.595, 0.1551, 0.6255], ["Al", 0.1154, 0.1533, 0.1979], ["Al", 0.9766, 0.2892, 0.7651], ["Y", 0.9631, 0.8323, 0.5577], ["Al", 0.1575, 0.3953, 0.5315], ["O", 0.8823, 0.5141, 0.9407], ["Al", 0.6777, 0.7869, 0.5474], ["O", 0.7853, 0.8326, 0.6494], ["Y", 0.7923, 0.7809, 0.0515], ["O", 0.9781, 0.4327, 0.7218], ["O", 0.0858, 0.5619, 0.2085], ["O", 0.3117, 0.1221, 0.7894], ["Y", 0.4008, 0.3465, 0.45], ["Al", 0.2437, 0.8046, 0.3062], ["O", 0.2464, 0.0776, 0.174], ["O", 0.1444, 0.872, 0.9732], ["Y", 0.005, 0.4004, 0.2735], ["O", 0.7148, 0.9644, 0.0527], ["O", 0.4664, 0.9626, 0.0491]]}, "structure_after_r2scan": {"lattice_angstrom": [[11.864, -0.04, -0.096], [-0.04, 11.07, 0.035], [-0.096, 0.035, 11.336]], "sites_fractional": [["O", 0.3222, 0.869, 0.8514], ["Y", 0.2737, 0.998, 0.9958], ["O", 0.2145, 0.4236, 0.3916], ["O", 0.5952, 0.896, 0.475], ["O", 0.16, 0.15, 0.9373], ["Y", 0.6897, 0.3021, 0.7391], ["Y", 0.9204, 0.1914, 0.4951], ["Y", 0.9912, 0.6914, 0.3163], ["Al", 0.217, 0.2291, 0.7256], ["O", 0.893, 0.6498, 0.7095], ["Al", 0.5033, 0.2686, 0.9714], ["O", 0.8717, 0.3448, 0.1464], ["O", 0.0097, 0.3741, 0.4897], ["O", 0.6999, 0.7172, 0.8749], ["O", 0.6516, 0.7966, 0.2266], ["O", 0.877, 0.5359, 0.3521], ["Al", 0.3887, 0.5562, 0.9687], ["O", 0.4692, 0.3057, 0.8066], ["Y", 0.4181, 0.8211, 0.4987], ["O", 0.5842, 0.5187, 0.7635], ["Al", 0.2119, 0.5187, 0.7707], ["Al", 0.5131, 0.4141, 0.1863], ["Al", 0.017, 0.1409, 0.9686], ["O", 0.4747, 0.4565, 0.5794], ["O", 0.4462, 0.164, 0.4098], ["O", 0.3865, 0.3554, 0.2482], ["O", 0.7375, 0.6018, 0.103], ["Al", 0.6852, 0.9531, 0.2137], ["O", 0.1163, 0.8533, 0.3258], ["O", 0.7205, 0.4414, 0.6068], ["Y", 0.9689, 0.9636, 0.258], ["Al", 0.0227, 0.0526, 0.7159], ["O", 0.0702, 0.2013, 0.7055], ["O", 0.8881, 0.8333, 0.3976], ["O", 0.9517, 0.784, 0.1473], ["Y", 0.6456, 0.5446, 0.9496], ["O", 0.6951, 0.6382, 0.4918], ["Al", 0.5821, 0.003, 0.9763], ["O", 0.2005, 0.5319, 0.6143], ["O", 0.7494, 0.3866, 0.9157], ["Al", 0.8772, 0.3953, 0.9987], ["O", 0.3842, 0.8755, 0.3138], ["O", 0.249, 0.794, 0.6073], ["O", 0.5891, 0.1514, 0.9164], ["Y", 0.4695, 0.7764, 0.1595], ["Al", 0.1889, 0.6719, 0.5331], ["Al", 0.9807, 0.5722, 0.8158], ["Al", 0.032, 0.8916, 0.8784], ["O", 0.8067, 0.0352, 0.2449], ["O", 0.542, 0.7073, 0.6195], ["O", 0.2134, 0.3638, 0.8125], ["Y", 0.4269, 0.1318, 0.2132], ["O", 0.4132, 0.9317, 0.6498], ["Al", 0.2671, 0.9179, 0.7131], ["Y", 0.2805, 0.5334, 0.2453], ["O", 0.0417, 0.6672, 0.5092], ["O", 0.4834, 0.4362, 0.0099], ["O", 0.5613, 0.2665, 0.1231], ["Y", 0.1132, 0.6737, 0.0443], ["O", 0.0162, 0.0884, 0.1113], ["O", 0.3588, 0.5479, 0.8089], ["O", 0.5644, 0.937, 0.8388], ["O", 0.2718, 0.6809, 0.4019], ["Y", 0.8803, 0.5135, 0.5525], ["Al", 0.8046, 0.7552, 0.7789], ["O", 0.2708, 0.733, 0.1599], ["O", 0.9574, 0.0223, 0.5827], ["O", 0.2485, 0.2926, 0.5859], ["O", 0.3756, 0.1939, 0.0094], ["O", 0.4774, 0.5774, 0.2144], ["Y", 0.6992, 0.5926, 0.2906], ["O", 0.0333, 0.1632, 0.3334], ["Al", 0.6067, 0.5482, 0.6025], ["Y", 0.7266, 0.2356, 0.2246], ["O", 0.5957, 0.0661, 0.2619], ["O", 0.1338, 0.3097, 0.1598], ["Y", 0.48, 0.7777, 0.8005], ["O", 0.6358, 0.4121, 0.2791], ["O", 0.2622, 0.522, 0.0362], ["O", 0.9662, 0.0376, 0.8605], ["Y", 0.237, 0.316, 0.0058], ["Y", 0.4768, 0.0917, 0.7507], ["O", 0.961, 0.2826, 0.921], ["O", 0.8545, 0.2428, 0.6828], ["Al", 0.4543, 0.4457, 0.736], ["O", 0.1024, 0.9176, 0.7381], ["Y", 0.611, 0.0933, 0.4609], ["O", 0.4776, 0.6811, 0.9777], ["O", 0.76, 0.2099, 0.4141], ["O", 0.1219, 0.6197, 0.841], ["O", 0.9121, 0.8007, 0.8805], ["O", 0.5973, 0.1662, 0.637], ["Al", 0.1209, 0.1589, 0.206], ["Al", 0.9667, 0.2998, 0.7643], ["Y", 0.9462, 0.8288, 0.5691], ["Al", 0.1537, 0.4023, 0.528], ["O", 0.9437, 0.5362, 0.9616], ["Al", 0.6635, 0.7828, 0.5506], ["O", 0.77, 0.8325, 0.6483], ["Y", 0.7951, 0.7769, 0.0468], ["O", 0.9912, 0.4469, 0.7231], ["O", 0.0915, 0.5629, 0.2116], ["O", 0.28, 0.0875, 0.7381], ["Y", 0.3827, 0.3332, 0.4501], ["Al", 0.2501, 0.8083, 0.2951], ["O", 0.2449, 0.078, 0.185], ["O", 0.1262, 0.8667, 0.9904], ["Y", 0.009, 0.3938, 0.2764], ["O", 0.6972, 0.9484, 0.0551], ["O", 0.4606, 0.9657, 0.0664]]}, "run_times": ["r²SCAN and HSE06 on the channel's crystal in our DFT code (4 atoms): 11 s on 16 vCPUs (Intel Xeon).", "melt, quench and vibrations of the glass with PET-MAD, 6 runs (110 atoms): 1,494 to 2,301 s each on 4 vCPUs (AMD EPYC).", "r²SCAN relaxation of the glass in our DFT code, 6 runs (110 atoms): 90 to 662 s each on 16 vCPUs (AMD EPYC, Intel Xeon).", "levels of the glass in our DFT code, once with HSE06 and twice with dielectric-dependent PBE0, 6 runs (110 atoms): 173 to 328 s each on 16 vCPUs (AMD EPYC, Intel Xeon).", "melt and quench of the insulator on the channel with PET-MAD, 10 runs (292 atoms): 1,172 to 1,667 s each on 16 vCPUs (AMD EPYC).", "r²SCAN relaxation of the stack in our DFT code, 10 runs (382 atoms): 294 to 657 s each on 16 vCPUs (AMD EPYC, Intel Xeon)."]}